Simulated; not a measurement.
{"formula": "CaMn2(P2O7)2", "space_group": "P1", "property": "relaxed structure and formation energy", "method": {"name": "r²SCAN+U (U = 1.7 eV on Mn)", "program": "dft", "known_error": "On oxides and halides with a U in our tests, it missed measured formation enthalpies by 0.03 eV per atom and volumes by 1% on average. Its competing phases and elements may have used any of our builds. Put on one zero, their energies agreed within 0.13 meV per atom in nine of ten, but about one magnetic run in fifty ended in another state."}, "notes": ["DFT took every step of the relaxation. No distortion of lower symmetry was looked for, except any that an order of spins or orbitals brings, so the crystal may be unstable against one.", "The hull is built from a list of measured and predicted phases of these elements, in the same method. Most of those were relaxed by a learned potential and then loosely by DFT, which in a few left the potential's cell as it was.", "The energies of the metals with a U, and of O₂, F₂ and Cl₂, each have a shift that is fitted to measured formation enthalpies.", "A label such as Mn1 counts that element's sites, in the structure's order.", "The formation energy is relative to fcc Ca, Mn's fitted energy, black P (measured enthalpies usually start from red P or else from white P, which lies higher) and O₂'s fitted energy.", "In our tests on oxides, the gap in r²SCAN with a U missed measured ones by 0.5 eV on average, and was about as often too wide as too narrow.", "r²SCAN+U can choose the wrong magnetic order, or give one to a crystal that really has none."], "caution": "Some of these results are doubtful; see the notes after them.", "structure": {"cell": {"a": 6.196, "b": 6.195, "c": 7.379, "alpha": 88.66, "beta": 65.09, "gamma": 82.62}, "sites": [["Ca", "1a", -0.0045, 0.0103, 0.0058], ["Mn", "1a", 0.2689, 0.4825, 0.1662], ["Mn", "1a", 0.591, 0.1831, 0.6934], ["P", "1a", 0.1314, 0.2227, 0.5827], ["P", "1a", 0.3763, 0.9732, 0.1918], ["P", "1a", 0.4753, 0.6935, 0.6807], ["P", "1a", 0.719, 0.4515, 0.2829], ["O", "1a", 0.1263, 0.4253, 0.4704], ["O", "1a", 0.2119, 0.7594, 0.7669], ["O", "1a", 0.2372, 0.7971, 0.1652], ["O", "1a", 0.265, 0.0243, 0.425], ["O", "1a", 0.2658, 0.2171, 0.717], ["O", "1a", 0.2989, 0.1729, 0.0912], ["O", "1a", 0.5457, 0.4856, 0.773], ["O", "1a", 0.568, 0.6361, 0.4466], ["O", "1a", 0.5873, 0.4378, 0.1497], ["O", "1a", 0.6197, 0.8733, 0.6885], ["O", "1a", 0.6377, 0.9122, 0.116], ["O", "1a", 0.7423, 0.2365, 0.3805], ["O", "1a", 0.8871, 0.1578, 0.7249], ["O", "1a", 0.9655, 0.5189, 0.1511]], "relaxed_in": "r²SCAN+U (U = 1.7 eV on Mn)", "before_relaxation": {"source": "a calculated one from the Materials Project", "space_group": "P1", "cell": {"a": 6.271, "b": 6.288, "c": 7.532, "alpha": 88.76, "beta": 65.43, "gamma": 83.04}, "sites": [["Ca", "1a", 0, 0, 0], ["Mn", "1a", 0.266, 0.4853, 0.1745], ["Mn", "1a", 0.5929, 0.1816, 0.6871], ["P", "1a", 0.1329, 0.2191, 0.5808], ["P", "1a", 0.3748, 0.9783, 0.1928], ["P", "1a", 0.4768, 0.6907, 0.6789], ["P", "1a", 0.7164, 0.4546, 0.2861], ["O", "1a", 0.1307, 0.4221, 0.4717], ["O", "1a", 0.2147, 0.7538, 0.7659], ["O", "1a", 0.2398, 0.8005, 0.1637], ["O", "1a", 0.2634, 0.0234, 0.424], ["O", "1a", 0.2651, 0.2102, 0.7156], ["O", "1a", 0.2936, 0.176, 0.0957], ["O", "1a", 0.5494, 0.4839, 0.7674], ["O", "1a", 0.5647, 0.637, 0.4477], ["O", "1a", 0.5879, 0.4455, 0.1512], ["O", "1a", 0.6207, 0.8705, 0.6867], ["O", "1a", 0.6348, 0.9235, 0.1189], ["O", "1a", 0.7379, 0.2409, 0.3815], ["O", "1a", 0.8895, 0.155, 0.72], ["O", "1a", 0.9612, 0.5251, 0.1591]]}}, "values": {"formation_energy_eV_per_atom": -2.518, "energy_above_hull_meV_per_atom": 27, "band_gap_eV": 1.39, "gap_is_direct": false, "least_direct_gap_eV": 1.58, "density_g_per_cm3": 3.25, "volume_Å3_per_atom": 12.13, "magnetic_order": "ferrimagnetic", "kind_of_order_is_decided_in_this_method": true, "net_moment_μB_per_formula_unit": 0.0, "dimensions_of_bonding": 3, "is_polar": true, "nearest_neighbours_Å": {"P–O": 1.47, "Mn–O": 1.9, "Ca–O": 2.18}, "neighbours": {"Ca": "7 O (2 at 2.18 to 2.22 and 5 at 2.51 to 2.83 Å, the nearest two 102° apart) [2 more O at 3.21 to 3.27 Å]", "Mn1 and Mn2": "6 O (5 at 1.90 to 2.13 and 1 at 2.68 to 2.73 Å)", "P1, P2, P3 and P4": "4 O at 1.47 to 1.61 Å", "O1, O9, O10 and O14": "1 P at 1.49 to 1.53 Å and 1 Mn at 1.90 to 2.08 Å (P–O–Mn 132 to 140°)", "O2 and O11": "1 P at 1.47 to 1.48 Å and 1 Ca at 2.18 to 2.22 Å", "O3, O5 and O13": "1 P at 1.53 to 1.54 Å, 1 Mn at 1.93 Å (P–O–Mn 129 to 139°) and 1 Ca at 2.51 to 2.55 Å", "O4 and O8": "2 P at 1.57 to 1.61 Å (140 to 142° apart)", "O6": "1 P at 1.55 Å, 2 Mn at 1.97 and 2.73 Å and 1 Ca at 2.54 Å", "O7": "1 P at 1.54 Å and 2 Mn at 1.93 and 2.68 Å", "O12": "1 P at 1.52 Å, 1 Mn at 2.13 Å (P–O–Mn 126°) and 1 Ca at 2.83 Å"}, "shortest_distances_of_other_pairs_Å": {"Ca–P": 3.17, "Mn–Mn": 3.62, "Ca–Mn": 3.72}, "lowest_mixture_of_other_formulas": [{"formula": "MnPO4", "space_group": "P2_1/c", "share_of_atoms": 0.571, "formation_energy_eV_per_atom": -2.34, "structure_is_by_analogy": true}, {"formula": "CaP2O6", "space_group": "Cc", "share_of_atoms": 0.429, "formation_energy_eV_per_atom": -2.82}], "energy_above_that_mixture_meV_per_atom": 27}, "notes_on_the_results": {"notes": ["Through its 7 O, Ca shares edges with 1 Mn and 2 P, and corners with 4 Mn and 3 P. Through its 6 O, Mn1 shares an edge with 1 Mn, and corners with 2 Ca and 6 P. Through its 6 O, Mn2 shares edges with 1 Ca and 1 Mn, and corners with 2 Ca and 6 P. Through its 4 O, P1 shares an edge with 1 Ca, and corners with 3 Mn and 1 P (P–O–P 140°). Through its 4 O, P2 shares an edge with 1 Ca, and corners with 1 Ca, 3 Mn and 1 P (P–O–P 140°). Through their 4 O, P3 and P4 each share corners with 1 Ca, 3 Mn and 1 P (P–O–P 142°).", "Another structure of this formula, one from the Materials Project in space group P1 too but with its atoms arranged differently, lies 14 meV per atom above the crystal.", "Its opposed Mn moments are equal, as in an antiferromagnet, and it counts as ferrimagnetic only because no symmetry relates their sites.", "Occupations of the d shells' natural orbitals, out of 1 for each spin, with U = 1.7 eV on Mn: Mn1, majority 1.00, 0.99 × 2, 0.98, 0.42 and minority 0.23, 0.12, 0.08, 0.06 × 2; Mn2, majority 1.00, 0.99 × 2, 0.98, 0.42 and minority 0.23, 0.12, 0.09, 0.06, 0.05.", "The electrons with a U may settle in several states, and this is the lowest that a search found in this cell.", "The band gap is indirect, from the zone-boundary point k = (0.5, 0.5, 0.5) to Γ. Both edges of the gap belong to the spin of the positive moments. The least direct gap within one spin lies at Γ. Here k is in the reciprocal axes of the conventional cell."]}, "run_times": {"relaxation_and_ground_state": ["The learned potential PET-OMat, first guess at the structure, which DFT may not use (21 atoms): 19 s on 4 vCPUs (AMD EPYC).", "r²SCAN+U single point, 50 runs (spin-polarised): from 9 s (21 atoms, 36 k-points, light settings) to 89 s (42 atoms, 84 k-points) on 16 vCPUs (AMD EPYC), summing to 20 min.", "r²SCAN+U single point, 4 runs (21 atoms, 3×3×3 k-mesh, spin-polarised, light settings): 23 to 29 s each on 4 vCPUs (AMD EPYC), summing to 98 s.", "r²SCAN+U search for the lowest filling of the orbitals, 4 runs (21 atoms, 12 k-points, spin-polarised, light settings): 20 to 42 s each on 4 vCPUs (AMD EPYC), summing to 2.1 min.", "r²SCAN+U relaxation, 3 runs (21 atoms, spin-polarised): from 20 s (24 k-points, 7 steps) to 47 s (36 k-points, 11 steps) on 16 vCPUs (AMD EPYC), summing to 90 s.", "r²SCAN+U single point with band energies, 2 runs (21 atoms, 168 k-points, spin-polarised): 50 s (bands at 29 k-points) and 77 s (bands at 155 k-points) on 16 vCPUs (AMD EPYC).", "Together these used 6.7 vCPU-hours."]}}